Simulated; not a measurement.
{"formula": "Ba3CaGa3", "space_group": "P6_3/mmc", "property": "plasma frequency and Fermi velocity", "method": {"name": "r²SCAN", "program": "The DFT code and BoltzTraP2 26.3.1", "known_error": "In our tests on 28 metals, its plasma frequencies missed the measured ones by 13% in the median and were mostly too high, most of all in the magnets Fe and FeSn, at 1.7 and 2.6 times the measured."}, "notes": ["BoltzTraP2 interpolated the bands from 280 irreducible k-points. The sums over the Fermi surface are at 300 K, without spin–orbit coupling. The plasma frequency is Drude's, unscreened. All electrons are taken to have one mean free path λ, which isn't calculated. Correlations that make electrons heavier are left out."], "structure": {"cell": {"a": 5.784, "c": 16.352}, "sites": [["Ba", "2b", 0, 0, 0.25], ["Ba", "4f", "1/3", "2/3", 0.611], ["Ca", "2a", 0, 0, 0], ["Ga", "2c", "1/3", "2/3", 0.25], ["Ga", "4f", "1/3", "2/3", 0.0978]], "relaxed_in": "r²SCAN", "starting_structure": "a calculated one from the Alexandria database"}, "values": {"plasma_frequency_eV": 1.82, "rms_fermi_velocity_1e5_m_per_s": 2.68, "resistivity_times_mean_free_path_1e-16_ohm_m2": 42.1, "lowest_plasma_frequency_eV": 1.66, "highest_plasma_frequency_eV": 1.89, "resistivity_times_mean_free_path_along_best_axis_1e-16_ohm_m2": 38.4, "resistivity_times_mean_free_path_along_worst_axis_1e-16_ohm_m2": 52.2}, "ground_state": {"method": "r²SCAN", "program": "dft", "energy_above_hull_meV_per_atom": 34, "magnetic_order": "none"}, "notes_on_the_results": {"notes": ["The plasma frequency is 1.89 eV in the ab plane and 1.66 along c, with a root mean square of 1.82. On their own k-mesh, these sums have 0.60 states per eV and atom at the Fermi level.", "The resistivity times λ is 38.4 × 10⁻¹⁶ Ω m² in the ab plane and 52.2 along c, with a harmonic mean of 42.1."]}, "run_times": {"this_property": ["r²SCAN single point with band energies, 7 runs (14 atoms, 147 k-points): from 9 s (bands at 20 k-points) to 40 s (bands at 320 k-points) on 16 vCPUs (AMD EPYC), summing to 3.3 min.", "BoltzTraP2, band interpolation and Boltzmann transport, 4 runs (14 atoms): from 2 s (7 bands, 20 irreducible k-points) to 3 s (8 bands, 280 irreducible k-points) on 4 vCPUs (Intel Xeon), summing to 9 s.", "Together these used 53 vCPU-minutes."]}}